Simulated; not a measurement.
{"formula": "Sr2LaNi4Ga2", "space_group": "C2/m", "property": "electric field gradients and quadrupole couplings", "method": {"name": "r²SCAN", "program": "our DFT code", "known_error": "In our tests on 74 crystals, 83 quadrupole couplings of various elements lay typically 10% from the measured ones, and within 25% four times in five, though small ones can be far off."}, "notes": ["The gradients are for atoms at rest. Vzz is the tensor's principal value of largest size. A coupling is the size of eQVzz/h, for the isotope's tabulated quadrupole moment Q (Stone, IAEA, INDC(NDS)-0833, 2021). A site's number counts its element's sites in the structure's order."], "caution": "Some of these results are doubtful; see the notes after them.", "structure": {"cell": {"a": 10.539, "b": 4.209, "c": 8.445, "beta": 98.38}, "sites": [["Sr", "4i", 0.3771, 0, 0.6143], ["La", "2a", 0, 0, 0], ["Ni", "4i", 0.0957, 0, 0.6768], ["Ni", "4i", 0.2554, 0, 0.9192], ["Ga", "4i", 0.3229, 0, 0.2055]], "relaxed_in": "r²SCAN", "starting_structure": "a calculated one from the Open Quantum Materials Database"}, "values": {"sites": {"Sr": {"Vzz_1e21_V_per_m2": 2.88, "asymmetry": 0.8, "isotope": "87Sr", "quadrupole_coupling_size_MHz": 21.3, "highest_NQR_line_MHz": 3.35}, "La": {"Vzz_1e21_V_per_m2": -16.8, "asymmetry": 0.36, "isotope": "139La", "quadrupole_coupling_size_MHz": 83.5, "highest_NQR_line_MHz": 17.6}, "Ni1": {"Vzz_1e21_V_per_m2": 5.26, "asymmetry": 0.39, "isotope": "61Ni", "quadrupole_coupling_size_MHz": 20.6, "highest_NQR_line_MHz": 10.6}, "Ni2": {"Vzz_1e21_V_per_m2": 5.61, "asymmetry": 0.01, "isotope": "61Ni", "quadrupole_coupling_size_MHz": 22.0, "highest_NQR_line_MHz": 11.0}, "Ga": {"Vzz_1e21_V_per_m2": 9.92, "asymmetry": 0.35, "Vzz_axis": "at 78° to its shortest bond (to Ni)", "isotope": "69Ga", "quadrupole_coupling_size_MHz": 41.0, "highest_NQR_line_MHz": 20.9}}}, "ground_state": {"method": "r²SCAN", "program": "our DFT code", "energy_above_hull_meV_per_atom": 68, "magnetic_order": "none"}, "notes_on_the_results": {"notes": ["By Löwdin's projections, Ga's p orbital along the axis of Vzz holds 0.81 electrons, and the two across it 0.91 each on average. These counts move charge from anions to cations, so they compare only between sites with like neighbours, and to about 0.03 electron. In our tests an imbalance of under 0.2 electron followed the gradient poorly.", "The gradient at Ni1 and Ni2 is less sure than the known error says. In our repeats of gradients over 0.3 × 10²¹ V/m² that passed our other checks, our DFT code's and VASP's sizes differed by over a quarter at 17 of 48 sites of Ni and 12 of 44 of Ir, against 4% of all others.", "At Sr, La, Ni1 and Ni2, a coarser mesh of k-points may change the gradient by up to a quarter, or by 0.04 × 10²¹ V/m² where it is small."]}, "run_times": {"this_property": ["Our DFT code, r²SCAN single point with electric field gradients, 2 runs (9 atoms): 27 s (1,080 k-points) and 64 s (2,430 k-points) on 16 vCPUs (AMD EPYC).", "Our DFT code, r²SCAN single point (9 atoms, 480 k-points): 21 s on 16 vCPUs (AMD EPYC).", "Together these used 30 vCPU-minutes."]}}